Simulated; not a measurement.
{"material": "amorphous Ge₃₄Te₄₀Se₂₆", "family": "infrared chalcogenide glasses", "design": {"base": "Se", "second": "Ge", "second_percent": 34, "third": "Te", "third_percent": 40, "fourth": null, "fourth_percent": 0}, "nominal_atomic_percent": {"Ge": 34.0, "Se": 26.0, "Te": 40.0}, "method": "One cell of this glass, which learned potentials quenched from the melt and DFT then relaxed. One cell's values scatter about the glass's. The melts were cooled under a load, which was chosen to bring six trial glasses near their measured densities. So fast a quench leaves more disorder than a real glass has, and the composition may really crystallise or unmix. VASP then calculated the cells in r²SCAN+rVV10 at one k-point, without spin. A cell counts as relaxed if no force is over 0.15 eV/Å. A learned potential proposes how the ions follow a strain or a field, and directions in which it slides are pinned. That can leave one cell's modulus a fifth too high. The moduli are Voigt's averages, an upper bound. Neighbours are counted within 0.4 Å of the sum of their covalent radii but not across four-membered rings, and their means are over the atoms. The mean bond length averages each kind of bond's median. The formation energy is from the elements' crystals and molecules, whose runs had their own cutoff and k-meshes, with no correction. The electrons' responses are plain r²SCAN's. The spectrum is of independent electrons on a finer mesh, with the empty bands raised by HSE06's shift. Tauc's line is fitted where α is 100,000 to 400,000 per cm. The index is at 1550 nm, from that spectrum alone. The index leaves out the defects' absorption, below the Tauc gap or under 0.25 eV in r²SCAN. A nearly gapless cell's index can be a fifth from the others'.", "check_against_measurements": {"summary": "Against measurements on chalcogenide films and glasses, this method's mean error, and its root-mean-square error in a change, were: density 3% low and 4% (32 cases, and 1 with no value); Young's modulus 14% low and 20% (32 cases); index 7% high and 11% (18 cases); dielectric constant κ 4% high and 24% (8 cases, and 2 with no value); Tauc gap 22% low and 29% (27 cases). Over amorphous materials of all sorts, they were 1% high and 2% for 50 bond lengths, and 1% high and 13% for 53 coordination numbers. Between like materials the Tauc gap did no better than predicting no change. There were too few cases to judge dielectric constant κ. No formation energy or thermal conductivity was compared.", "properties": {"density": {"bar": "met", "least_change_taken_as_resolved": "10%"}, "Young's modulus": {"bar": "missed, with an error in a change of 20%, against a bar of 13% and 44% for predicting no change", "least_change_taken_as_resolved": "22%"}, "refractive index": {"bar": "missed, with an error in a change of 11%, against a bar of 3.5% and 22% for predicting no change", "least_change_taken_as_resolved": "13%"}, "mean bond length": {"bar": "missed, with an error in a change of 2.7% among films, against a bar of 2% and 22% for predicting no change", "least_change_taken_as_resolved": "4%"}, "mean coordination number": {"bar": "missed, with an error in a change of 13% (15% among films), against a bar of 10% and 69% for predicting no change", "least_change_taken_as_resolved": "17%"}}, "failed": {"Tauc gap, between like materials": "an error in a change of 29%, against a bar of 9% and 24% for predicting no change"}}, "atoms_in_the_cell": {"Ge": 34, "Se": 26, "Te": 40}, "density_g_per_cm3": 4.93, "youngs_modulus_gpa": 21.453, "mean_coordination": 2.68, "mean_bond_length_angstrom": 2.541, "formation_energy_ev_per_atom": -0.046, "static_dielectric_constant": 15.677, "refractive_index": 3.549, "tauc_gap_ev": 0.86, "bulk_modulus_gpa": 15.427, "shear_modulus_gpa": 8.458, "electronic_dielectric_constant": 10.379, "hse06_gap_between_levels_at_gamma_ev": 0.781, "failures": [], "structure_from_the_learned_potential": {"cubic_cell_side_angstrom": 14.773, "positions_angstrom": {"Ge": [[0.42, 10.833, 6.418], [8.576, 5.585, 9.597], [10.841, 2.162, 14.278], [6.809, 6.46, 3.381], [5.343, 2.717, 4.397], [14.061, 6.965, 10.975], [9.975, 11.504, 9.398], [7.793, 2.366, 7.799], [10.52, 13.271, 0.224], [1.131, 13.988, 8.319], [3.062, 14.003, 13.785], [3.19, 1.523, 10.306], [8.244, 8.101, 9.384], [0.733, 10.788, 10.142], [8.321, 10.251, 2.33], [6.387, 5.386, 6.151], [14.238, 0.899, 5.197], [14.398, 5.106, 4.579], [4.356, 0.758, 1.347], [1.625, 7.172, 7.539], [11.832, 9.169, 1.663], [13.413, 4.398, 1.05], [10.107, 14.61, 6.314], [4.91, 4.554, 1.044], [10.812, 13.744, 12.073], [0.563, 12.195, 1.09], [7.214, 12.308, 7.581], [3.029, 7.95, 11.624], [6.075, 8.777, 6.439], [1.974, 6.673, 0.148], [8.01, 0.185, 5.083], [0.491, 8.972, 3.316], [13.657, 4.654, 7.988], [14.731, 13.336, 4.076]], "Se": [[12.795, 3.919, 5.897], [3.07, 0.606, 8.082], [13.926, 10.523, 8.349], [1.664, 6.214, 10.892], [6.122, 6.553, 0.917], [1.347, 12.386, 13.596], [1.678, 5.269, 5.814], [5.019, 3.377, 6.659], [13.738, 13.747, 1.88], [0.818, 13.165, 10.544], [9.093, 12.527, 13.198], [2.103, 12.456, 6.772], [5.336, 10.947, 7.09], [3.116, 4.685, 14.243], [13.196, 2.454, 14.44], [2.263, 1.076, 0.243], [11.756, 12.89, 10.088], [1.786, 9.007, 5.761], [4.225, 4.558, 3.345], [9.953, 1.065, 8.283], [12.503, 13.514, 13.718], [9.887, 0.629, 1.079], [13.52, 11.331, 4.827], [0.166, 3.676, 2.722], [6.795, 11.495, 3.678], [2.627, 8.702, 13.841]], "Te": [[10.593, 9.068, 10.087], [8.752, 7.712, 14.164], [11.178, 8.872, 13.858], [2.431, 7.25, 2.587], [0.812, 2.365, 10.798], [13.611, 0.096, 7.655], [4.504, 14.563, 11.716], [1.241, 3.573, 8.116], [5.031, 13.172, 0.482], [6.52, 9.298, 10.967], [3.213, 9.985, 9.961], [2.208, 12.245, 3.081], [14.23, 6.39, 14.334], [7.181, 3.417, 10.549], [11.178, 5.315, 2.067], [9.791, 11.944, 6.671], [9.512, 4.324, 0.038], [7.987, 2.628, 4.213], [11.692, 0.463, 4.376], [12.299, 3.426, 9.82], [14.026, 9.554, 11.832], [8.948, 4.83, 7.149], [9.169, 8.113, 3.456], [6.183, 2.373, 0.454], [10.656, 11.609, 2.292], [5.117, 6.898, 7.952], [5.275, 8.585, 4.0], [7.582, 13.798, 2.815], [7.187, 9.92, 0.024], [3.967, 0.589, 3.91], [13.669, 7.251, 8.142], [5.447, 6.931, 11.92], [14.324, 9.8, 0.748], [7.654, 12.437, 10.158], [13.154, 7.282, 3.931], [10.155, 1.481, 11.862], [4.454, 3.873, 10.229], [10.895, 5.526, 10.898], [8.636, 8.601, 6.822], [6.141, 14.54, 6.848]]}}, "structure_relaxed_by_dft": {"cubic_cell_side_angstrom": 14.801, "positions_angstrom": {"Ge": [[0.265, 11.02, 6.389], [8.584, 5.506, 9.747], [10.9, 2.074, 14.196], [6.914, 6.285, 3.226], [5.372, 2.776, 4.447], [14.075, 7.032, 11.004], [10.029, 11.526, 9.335], [7.67, 2.18, 8.099], [10.545, 13.242, 0.182], [1.137, 14.109, 8.379], [3.036, 13.974, 13.804], [3.273, 1.534, 10.344], [8.279, 8.056, 9.492], [0.704, 10.875, 10.184], [8.421, 10.253, 2.332], [6.385, 5.366, 6.213], [14.255, 1.137, 5.281], [14.439, 5.15, 4.557], [4.343, 0.79, 1.324], [1.501, 7.304, 7.448], [11.766, 9.172, 1.867], [13.402, 4.308, 1.041], [10.109, 14.572, 6.213], [4.894, 4.61, 0.991], [10.917, 13.65, 12.042], [0.654, 12.405, 1.226], [7.253, 12.303, 7.473], [3.021, 8.054, 11.642], [6.192, 8.69, 6.496], [1.86, 6.688, 0.114], [8.039, 0.155, 4.911], [0.433, 8.648, 3.309], [13.672, 4.671, 8.031], [14.736, 13.586, 4.153]], "Se": [[12.838, 3.971, 5.885], [3.15, 0.581, 8.13], [13.942, 10.508, 8.365], [1.666, 6.35, 10.818], [6.11, 6.595, 0.813], [1.296, 12.363, 13.711], [1.669, 5.387, 5.81], [4.974, 3.381, 6.704], [13.801, 13.939, 1.903], [0.709, 13.267, 10.575], [9.176, 12.442, 13.154], [2.061, 12.483, 6.861], [5.402, 10.875, 7.067], [2.993, 4.669, 14.339], [13.259, 2.423, 14.369], [2.243, 1.048, 0.213], [11.874, 12.831, 10.044], [1.571, 9.187, 5.468], [4.416, 4.703, 3.366], [9.913, 0.89, 8.247], [12.57, 13.483, 13.749], [9.881, 0.595, 0.979], [13.401, 11.61, 4.866], [0.203, 3.711, 2.7], [6.838, 11.503, 3.633], [2.523, 8.725, 13.869]], "Te": [[10.611, 9.145, 10.14], [8.883, 7.788, 14.154], [11.307, 9.02, 14.006], [2.46, 7.249, 2.566], [0.896, 2.378, 10.85], [13.649, 0.256, 7.724], [4.508, 14.548, 11.753], [1.283, 3.705, 8.22], [4.985, 13.18, 0.542], [6.536, 9.382, 10.966], [3.195, 10.103, 9.983], [2.256, 12.493, 3.218], [14.123, 6.389, 14.4], [7.292, 3.35, 10.849], [11.064, 4.617, 2.202], [9.785, 11.872, 6.588], [9.646, 4.319, 14.702], [8.023, 2.665, 4.251], [11.736, 0.622, 4.401], [12.239, 3.404, 9.783], [14.017, 9.623, 11.884], [8.858, 4.593, 7.325], [9.381, 8.042, 3.205], [6.191, 2.416, 0.479], [10.695, 11.69, 2.348], [5.121, 6.897, 8.02], [5.549, 8.52, 4.021], [7.579, 13.78, 2.643], [7.289, 9.961, 0.01], [3.844, 0.759, 3.881], [13.59, 7.273, 8.13], [5.428, 7.057, 11.954], [14.444, 9.96, 1.112], [7.682, 12.44, 10.061], [13.079, 7.301, 3.924], [10.241, 1.367, 11.787], [4.569, 3.844, 10.426], [10.928, 5.516, 10.97], [8.735, 8.448, 6.932], [6.103, 14.427, 6.547]]}}, "run_times": ["melt and quench on a learned NEP in LAMMPS, and an anneal on PET-MAD-S 1.6, 6 runs (100 atoms): 682 to 1,798 s each on 4 vCPUs (AMD EPYC, Intel Xeon).", "r²SCAN+rVV10 relaxation in VASP, 6 runs (100 atoms): 418 to 1,902 s each on 16 vCPUs (AMD EPYC, Intel Xeon).", "r²SCAN response to a field in VASP, 4 runs (100 atoms): 1,460 to 2,860 s each on 16 vCPUs (AMD EPYC, Intel Xeon).", "r²SCAN+rVV10 force constants in VASP, 4 runs (100 atoms): 456 to 857 s each on 16 vCPUs (AMD EPYC).", "r²SCAN+rVV10 elastic constants in VASP, 6 runs (100 atoms): 778 to 1,142 s each on 16 vCPUs (AMD EPYC, Intel Xeon).", "HSE06 levels in VASP, 4 runs (100 atoms): 189 to 277 s each on 16 vCPUs (AMD EPYC, Intel Xeon).", "r²SCAN optical spectrum in VASP, 4 runs (100 atoms): 441 to 897 s each on 16 vCPUs (AMD EPYC, Intel Xeon)."]}